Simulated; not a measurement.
{"formula": "Zr4FeGa", "space_group": "P4/mcc", "property": "orbital make-up of the electronic states", "method": {"name": "r²SCAN, with Löwdin's projections of the states", "program": "our DFT code", "known_error": "In our tests on 61 crystals, our DFT code and VASP agreed within 0.05 eV on a centre and 1 point on a share nine times in ten, but another choice of orbitals often changes a share by 10 to 60% of itself, and typically moves a centre by 0.1 eV, or by 0.3 for an early metal's d and 0.7 for a metal's p."}, "notes": ["Our DFT code projects the states on free atoms' orbitals, made orthogonal by Löwdin's method, and our own script averages over energy, so counts and shares are approximate.", "A shell's centre is the mean energy of the middle 80% of its filled states, over all its element's atoms, and its marks are the means around their 10% and 90% points. Its count includes its share of the bonds, so a formally empty shell has one too.", "Energies are from the Fermi level, and states are counted down to −12 eV, or −17 for Zr 4d, Ga 4s and Ga 4p. A shell may have gaps between its marks, so its centre is a mean and needn't be a level. Weight in a distant band can pull a mark far out, and the centre too.", "Densities of states are of both spins, and are converged to about 5%, except beside narrow peaks and in dips. Those at the Fermi level are averaged over about 0.1 eV, so beside a steep edge they take in its tail.", "The rest of the states lies in shells that aren't named, such as most elements' outer s, or in no orbital, as between the atoms. Most metals' empty p shells aren't projected on, so their neighbours' counts and shares take in part of that weight.", "The remaining notes are on the crystal's structure and ground state.", "r²SCAN puts the magnetic metals Cr, Fe and Co too low in energy beside many of their compounds, so one that has been made can seem unstable, most of all where that element is among its competing phases.", "r²SCAN can give a metal moments that are too large, or that the real one lacks, and can choose the wrong order."], "structure": {"cell": {"a": 6.668, "c": 5.336}, "sites": [["Zr", "8m", 0.1532, 0.3335, 0], ["Fe", "2a", 0, 0, 0.25], ["Ga", "2c", 0.5, 0.5, 0.25]], "relaxed_in": "r²SCAN", "starting_structure": "a calculated one from the Alexandria database"}, "values": {"filled_shells": {"Zr 4d": {"electrons_per_atom": 3.1, "centre_eV": -1.31, "lower_mark_eV": -3.4, "upper_mark_eV": -0.2}, "Fe 3d": {"electrons_per_atom": 6.7, "centre_eV": -2.42, "lower_mark_eV": -3.5, "upper_mark_eV": -0.7}, "Ga 4s": {"electrons_per_atom": 1.1, "centre_eV": -6.44, "lower_mark_eV": -8.2, "upper_mark_eV": -2.6}, "Ga 4p": {"electrons_per_atom": 2.5, "centre_eV": -2.15, "lower_mark_eV": -5.6, "upper_mark_eV": -0.5}}, "states_at_the_fermi_level_per_eV_per_atom": 0.81, "mean_states_per_eV_per_atom_in_ranges_from_the_fermi_level": {"−1.5 to 0 eV": 1.3, "−0.3 to 0 eV": 1.24, "0 to 0.3 eV": 0.72, "0 to 1.5 eV": 0.9}, "shares_at_the_fermi_level_percent": {"Zr 4d": 69, "Fe 3d": 12, "Ga 4p": 6, "Ga 4s": 1, "the rest": 12}, "states_at_the_fermi_level_per_eV_per_atom_of_its_element": {"Zr 4d": 0.84, "Fe 3d": 0.58, "Ga 4s": 0.028, "Ga 4p": 0.3}}, "ground_state": {"method": "r²SCAN", "program": "our DFT code", "energy_above_hull_meV_per_atom": 58, "magnetic_order": "ferromagnetic"}, "notes_on_the_results": {"notes": ["Within 1.5 eV of the Fermi level the density of states, per eV and atom and averaged over about 0.1 eV, is highest (1.58) at −0.35 eV. It stays above half of that from −1.63 to +0.03 eV, which reaches beyond those 1.5 eV. Within 1.5 eV of the Fermi level it is lowest (0.67) at the upper end of that range."]}, "run_times": {"this_property": ["Our DFT code, r²SCAN single point with density of states (12 atoms, 252 k-points, 1,200-point k-mesh for the density of states, spin-polarised): 62 s on 16 vCPUs (AMD EPYC)."]}}